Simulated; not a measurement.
{"material": "amorphous B₀.₈Ti₀.₂O₁.₆ on 4H-SiC", "family": "amorphous insulators on GaN and silicon carbide", "design": {"channel": "4H-SiC", "host": "B", "guest": "Ti", "share": 0.2, "nitrogen": 0}, "what": "one periodic stack of amorphous B₀.₈Ti₀.₂O₁.₆ and 4H-SiC(0001), with two interfaces", "formula": "Ti9B36C120H24O84Si120", "method": "Quenched from the melt with the learned potential PET-MAD, and partly relaxed in r²SCAN with the channel's inner planes held. The barriers use this stack's line-up, HSE06 edges for the channel, and dielectric-dependent PBE0 edges for the vibrating glass. The channel is two mirrored halves, whose backs are capped with hydrogen and face each other across a gap.", "check_against_measurements": {"summary": "Barriers for holes were compared with 18 photoemission values from three groups, mostly of simple oxides on GaN. A change of insulator within one group's values was 0.63 eV off, against 1.03 eV for predicting no change, but among the metal oxides alone it was hardly better than predicting no change. Barriers for electrons failed the same check (1.6 eV off, no better than no change), and oxynitrides, the interface's own dipole and the other properties are unchecked.", "properties": {"barrier for holes": {"bar": "missed, with an error in a change of 0.63 eV, where 0.5 was allowed and predicting no change gives 1.03", "least_change_taken_as_resolved": "0.65 eV"}}, "failed": {"barrier for electrons": "an error in a change of 1.63 eV, against a bar of 0.50 and 1.60 for predicting no change"}}, "known_limit": "Against 12 measured cases on GaN and SiC, ten of this method's conduction edges were within about 0.8 eV, as often high as low. MgO's was about 3 eV too low, and that of an oxide of Al and Ti 1.5 eV too high. So a change in the barrier for electrons between insulators was no better than predicting none.", "caveats": ["By our own rule, a cell is partly crystallised if its cations' strongest Bragg peak is over half a perfect crystal's. Glassy ones have 0.15 to 0.4 of it, and some lie between.", "The hybrid's gaps of these glasses can miss those of real films by about 2 eV either way. Silica's is 9.9 eV against a measured 8.9 (Afanas'ev and Stesmans, 2000), and MgO's barriers on GaN are 2.3 eV for holes and 0.1 for electrons, against a measured 1.2 and 2.8 (Supardan and colleagues, 2019)."], "quench_ps": 13.8, "partly_crystallised": false, "strongest_bragg_peak_of_the_cations": 0.223, "barriers_ev": {"electrons": 1.034, "holes": 3.218}, "r2scan_gap_at_one_k_point_ev": 2.326, "largest_force_left_ev_angstrom": 0.061, "structure_from_learned_potential": {"lattice_angstrom": [[9.228, 5.328, 0.0], [-9.228, 5.328, 0.0], [0.0, 0.0, 47.069]], "sites_fractional": [["Si", 0.999, 0.5037, 0.5819], ["Si", 0.1637, 0.8304, 0.5814], ["Si", 0.9989, 0.0022, 0.584], ["Si", 0.17, 0.3394, 0.5834], ["Si", 0.3293, 0.6639, 0.5817], ["Si", 0.3347, 0.1636, 0.583], ["Si", 0.5042, 0.5024, 0.5818], ["Si", 0.6656, 0.8403, 0.5824], ["Si", 0.4942, 0.001, 0.5821], ["Si", 0.6695, 0.3332, 0.5822], ["Si", 0.8264, 0.6653, 0.583], ["Si", 0.8329, 0.1676, 0.5818], ["C", 0.1641, 0.6655, 0.5679], ["C", 0.3289, 0.9979, 0.5679], ["C", 0.1679, 0.1683, 0.5708], ["C", 0.3368, 0.5009, 0.5686], ["C", 0.4968, 0.8347, 0.5694], ["C", 0.5008, 0.3323, 0.5695], ["C", 0.6665, 0.6721, 0.5688], ["C", 0.8349, 0.0026, 0.5689], ["C", 0.6647, 0.165, 0.5687], ["C", 0.8323, 0.5026, 0.5687], ["C", 0.9957, 0.833, 0.5702], ["C", 0.0005, 0.3362, 0.5692], ["Si", 0.166, 0.6662, 0.5284], ["Si", 0.3325, 0.9996, 0.5285], ["Si", 0.1668, 0.1669, 0.5297], ["Si", 0.334, 0.4999, 0.5288], ["Si", 0.4994, 0.8336, 0.529], ["Si", 0.4999, 0.3328, 0.5291], ["Si", 0.6668, 0.668, 0.5288], ["Si", 0.834, 0.0005, 0.5289], ["Si", 0.6662, 0.1662, 0.5288], ["Si", 0.8332, 0.5006, 0.5288], ["Si", 0.9987, 0.8332, 0.5293], ["Si", 0.0003, 0.3341, 0.529], ["C", 0.1667, 0.5, 0.5155], ["C", 0.3333, 0.8333, 0.5155], ["C", 0.1667, 1.0, 0.5155], ["C", 0.3333, 0.3333, 0.5155], ["C", 0.5, 0.6667, 0.5155], ["C", 0.5, 0.1667, 0.5155], ["C", 0.6667, 0.5, 0.5155], ["C", 0.8333, 0.8333, 0.5155], ["C", 0.6667, 1.0, 0.5155], ["C", 0.8333, 0.3333, 0.5155], ["C", 0.0, 0.6667, 0.5155], ["C", 0.0, 0.1667, 0.5155], ["Si", 0.1667, 0.5, 0.4752], ["Si", 0.3333, 0.8333, 0.4752], ["Si", 0.1667, 1.0, 0.4752], ["Si", 0.3333, 0.3333, 0.4752], ["Si", 0.5, 0.6667, 0.4752], ["Si", 0.5, 0.1667, 0.4752], ["Si", 0.6667, 0.5, 0.4752], ["Si", 0.8333, 0.8333, 0.4752], ["Si", 0.6667, 1.0, 0.4752], ["Si", 0.8333, 0.3333, 0.4752], ["Si", 0.0, 0.6667, 0.4752], ["Si", 0.0, 0.1667, 0.4752], ["C", 0.1667, 0.6667, 0.4618], ["C", 0.3333, 0.0, 0.4618], ["C", 0.1667, 0.1667, 0.4618], ["C", 0.3333, 0.5, 0.4618], ["C", 0.5, 0.8333, 0.4618], ["C", 0.5, 0.3333, 0.4618], ["C", 0.6667, 0.6667, 0.4618], ["C", 0.8333, 0.0, 0.4618], ["C", 0.6667, 0.1667, 0.4618], ["C", 0.8333, 0.5, 0.4618], ["C", 0.0, 0.8333, 0.4618], ["C", 0.0, 0.3333, 0.4618], ["Si", 0.1667, 0.6667, 0.4217], ["Si", 0.3333, 0.0, 0.4217], ["Si", 0.1667, 0.1667, 0.4217], ["Si", 0.3333, 0.5, 0.4217], ["Si", 0.5, 0.8333, 0.4217], ["Si", 0.5, 0.3333, 0.4217], ["Si", 0.6667, 0.6667, 0.4217], ["Si", 0.8333, 0.0, 0.4217], ["Si", 0.6667, 0.1667, 0.4217], ["Si", 0.8333, 0.5, 0.4217], ["Si", 0.0, 0.8333, 0.4217], ["Si", 0.0, 0.3333, 0.4217], ["C", 1.0, 0.5, 0.4085], ["C", 0.1667, 0.8333, 0.4085], ["C", 0.0, 0.0, 0.4085], ["C", 0.1667, 0.3333, 0.4085], ["C", 0.3333, 0.6667, 0.4085], ["C", 0.3333, 0.1667, 0.4085], ["C", 0.5, 0.5, 0.4085], ["C", 0.6667, 0.8333, 0.4085], ["C", 0.5, 1.0, 0.4085], ["C", 0.6667, 0.3333, 0.4085], ["C", 0.8333, 0.6667, 0.4085], ["C", 0.8333, 0.1667, 0.4085], ["Si", 1.0, 0.5, 0.3682], ["Si", 0.1667, 0.8333, 0.3682], ["Si", 0.0, 0.0, 0.3682], ["Si", 0.1667, 0.3333, 0.3682], ["Si", 0.3333, 0.6667, 0.3682], ["Si", 0.3333, 0.1667, 0.3682], ["Si", 0.5, 0.5, 0.3682], ["Si", 0.6667, 0.8333, 0.3682], ["Si", 0.5, 1.0, 0.3682], ["Si", 0.6667, 0.3333, 0.3682], ["Si", 0.8333, 0.6667, 0.3682], ["Si", 0.8333, 0.1667, 0.3682], ["C", 0.1667, 0.6667, 0.3548], ["C", 0.3333, 0.0, 0.3548], ["C", 0.1667, 0.1667, 0.3548], ["C", 0.3333, 0.5, 0.3548], ["C", 0.5, 0.8333, 0.3548], ["C", 0.5, 0.3333, 0.3548], ["C", 0.6667, 0.6667, 0.3548], ["C", 0.8333, 0.0, 0.3548], ["C", 0.6667, 0.1667, 0.3548], ["C", 0.8333, 0.5, 0.3548], ["C", 0.0, 0.8333, 0.3548], ["C", 0.0, 0.3333, 0.3548], ["H", 0.1667, 0.6667, 0.3321], ["H", 0.3333, 0.0, 0.3321], ["H", 0.1667, 0.1667, 0.3321], ["H", 0.3333, 0.5, 0.3321], ["H", 0.5, 0.8333, 0.3321], ["H", 0.5, 0.3333, 0.3321], ["H", 0.6667, 0.6667, 0.3321], ["H", 0.8333, 0.0, 0.3321], ["H", 0.6667, 0.1667, 0.3321], ["H", 0.8333, 0.5, 0.3321], ["H", 0.0, 0.8333, 0.3321], ["H", 0.0, 0.3333, 0.3321], ["Si", 0.0027, 0.5062, 0.0005], ["Si", 0.1647, 0.8285, 1.0], ["Si", 0.0052, 0.0055, 0.9996], ["Si", 0.1686, 0.3376, 0.0013], ["Si", 0.3345, 0.6652, 0.0012], ["Si", 0.3282, 0.1653, 0.0004], ["Si", 0.4946, 0.4995, 0.0016], ["Si", 0.6681, 0.8331, 0.999], ["Si", 0.5043, 0.0054, 0.9996], ["Si", 0.6685, 0.3401, 0.0014], ["Si", 0.8289, 0.6621, 0.0012], ["Si", 0.8262, 0.1673, 0.9988], ["C", 0.1695, 0.6677, 0.0143], ["C", 0.3323, 0.9985, 0.0121], ["C", 0.1662, 0.1697, 0.0145], ["C", 0.3322, 0.501, 0.0161], ["C", 0.5017, 0.8358, 0.0123], ["C", 0.4972, 0.3327, 0.0132], ["C", 0.6643, 0.6661, 0.0135], ["C", 0.8344, 0.0024, 0.0118], ["C", 0.6657, 0.171, 0.0141], ["C", 0.8356, 0.5017, 0.015], ["C", 0.9982, 0.8333, 0.0124], ["C", 0.9973, 0.3337, 0.0116], ["Si", 0.1673, 0.6668, 0.0539], ["Si", 0.3332, 0.9995, 0.053], ["Si", 0.1666, 0.1674, 0.0539], ["Si", 0.3331, 0.5001, 0.0547], ["Si", 0.5004, 0.8338, 0.0531], ["Si", 0.4991, 0.333, 0.0536], ["Si", 0.6661, 0.6668, 0.0536], ["Si", 0.8336, 0.0005, 0.0528], ["Si", 0.6666, 0.1675, 0.0537], ["Si", 0.834, 0.5002, 0.0542], ["Si", 0.9996, 0.8334, 0.0531], ["Si", 0.9991, 0.3332, 0.0529], ["C", 0.1667, 0.5, 0.0668], ["C", 0.3333, 0.8333, 0.0668], ["C", 0.1667, 1.0, 0.0668], ["C", 0.3333, 0.3333, 0.0668], ["C", 0.5, 0.6667, 0.0668], ["C", 0.5, 0.1667, 0.0668], ["C", 0.6667, 0.5, 0.0668], ["C", 0.8333, 0.8333, 0.0668], ["C", 0.6667, 1.0, 0.0668], ["C", 0.8333, 0.3333, 0.0668], ["C", 0.0, 0.6667, 0.0668], ["C", 0.0, 0.1667, 0.0668], ["Si", 0.1667, 0.5, 0.107], ["Si", 0.3333, 0.8333, 0.107], ["Si", 0.1667, 1.0, 0.107], ["Si", 0.3333, 0.3333, 0.107], ["Si", 0.5, 0.6667, 0.107], ["Si", 0.5, 0.1667, 0.107], ["Si", 0.6667, 0.5, 0.107], ["Si", 0.8333, 0.8333, 0.107], ["Si", 0.6667, 1.0, 0.107], ["Si", 0.8333, 0.3333, 0.107], ["Si", 0.0, 0.6667, 0.107], ["Si", 0.0, 0.1667, 0.107], ["C", 0.1667, 0.6667, 0.1204], ["C", 0.3333, 0.0, 0.1204], ["C", 0.1667, 0.1667, 0.1204], ["C", 0.3333, 0.5, 0.1204], ["C", 0.5, 0.8333, 0.1204], ["C", 0.5, 0.3333, 0.1204], ["C", 0.6667, 0.6667, 0.1204], ["C", 0.8333, 0.0, 0.1204], ["C", 0.6667, 0.1667, 0.1204], ["C", 0.8333, 0.5, 0.1204], ["C", 0.0, 0.8333, 0.1204], ["C", 0.0, 0.3333, 0.1204], ["Si", 0.1667, 0.6667, 0.1605], ["Si", 0.3333, 0.0, 0.1605], ["Si", 0.1667, 0.1667, 0.1605], ["Si", 0.3333, 0.5, 0.1605], ["Si", 0.5, 0.8333, 0.1605], ["Si", 0.5, 0.3333, 0.1605], ["Si", 0.6667, 0.6667, 0.1605], ["Si", 0.8333, 0.0, 0.1605], ["Si", 0.6667, 0.1667, 0.1605], ["Si", 0.8333, 0.5, 0.1605], ["Si", 0.0, 0.8333, 0.1605], ["Si", 0.0, 0.3333, 0.1605], ["C", 1.0, 0.5, 0.1737], ["C", 0.1667, 0.8333, 0.1737], ["C", 0.0, 0.0, 0.1737], ["C", 0.1667, 0.3333, 0.1737], ["C", 0.3333, 0.6667, 0.1737], ["C", 0.3333, 0.1667, 0.1737], ["C", 0.5, 0.5, 0.1737], ["C", 0.6667, 0.8333, 0.1737], ["C", 0.5, 1.0, 0.1737], ["C", 0.6667, 0.3333, 0.1737], ["C", 0.8333, 0.6667, 0.1737], ["C", 0.8333, 0.1667, 0.1737], ["Si", 1.0, 0.5, 0.214], ["Si", 0.1667, 0.8333, 0.214], ["Si", 0.0, 0.0, 0.214], ["Si", 0.1667, 0.3333, 0.214], ["Si", 0.3333, 0.6667, 0.214], ["Si", 0.3333, 0.1667, 0.214], ["Si", 0.5, 0.5, 0.214], ["Si", 0.6667, 0.8333, 0.214], ["Si", 0.5, 1.0, 0.214], ["Si", 0.6667, 0.3333, 0.214], ["Si", 0.8333, 0.6667, 0.214], ["Si", 0.8333, 0.1667, 0.214], ["C", 0.1667, 0.6667, 0.2274], ["C", 0.3333, 0.0, 0.2274], ["C", 0.1667, 0.1667, 0.2274], ["C", 0.3333, 0.5, 0.2274], ["C", 0.5, 0.8333, 0.2274], ["C", 0.5, 0.3333, 0.2274], ["C", 0.6667, 0.6667, 0.2274], ["C", 0.8333, 0.0, 0.2274], ["C", 0.6667, 0.1667, 0.2274], ["C", 0.8333, 0.5, 0.2274], ["C", 0.0, 0.8333, 0.2274], ["C", 0.0, 0.3333, 0.2274], ["H", 0.1667, 0.6667, 0.2501], ["H", 0.3333, 0.0, 0.2501], ["H", 0.1667, 0.1667, 0.2501], ["H", 0.3333, 0.5, 0.2501], ["H", 0.5, 0.8333, 0.2501], ["H", 0.5, 0.3333, 0.2501], ["H", 0.6667, 0.6667, 0.2501], ["H", 0.8333, 0.0, 0.2501], ["H", 0.6667, 0.1667, 0.2501], ["H", 0.8333, 0.5, 0.2501], ["H", 0.0, 0.8333, 0.2501], ["H", 0.0, 0.3333, 0.2501], ["O", 0.1337, 0.2256, 0.7989], ["O", 0.748, 0.3004, 0.6702], ["O", 0.7779, 0.2389, 0.8393], ["O", 0.4331, 0.7346, 0.88], ["O", 0.1557, 0.8157, 0.6157], ["B", 0.8933, 0.2626, 0.8556], ["Ti", 0.2815, 0.4003, 0.8009], ["O", 0.3464, 0.1427, 0.6176], ["O", 0.4033, 0.4403, 0.7683], ["B", 0.3943, 0.0584, 0.6308], ["O", 0.5107, 0.7123, 0.6492], ["O", 0.0379, 0.0283, 0.9652], ["O", 0.8863, 0.5551, 0.681], ["B", 0.2981, 0.7106, 0.8748], ["O", 0.0506, 0.8304, 0.6668], ["O", 0.1773, 0.652, 0.662], ["B", 0.6607, 0.5741, 0.6318], ["O", 0.3004, 0.1525, 0.9661], ["O", 0.9787, 0.9488, 0.7832], ["O", 0.3856, 0.4212, 0.8334], ["O", 0.8066, 0.6303, 0.967], ["O", 0.2792, 0.8022, 0.8571], ["Ti", 0.3075, 0.2116, 0.8947], ["B", 0.1714, 0.1066, 0.9515], ["O", 0.0127, 0.5367, 0.9662], ["B", 0.1022, 0.0043, 0.8492], ["O", 0.9476, 0.6274, 0.7298], ["B", 0.0629, 0.6671, 0.952], ["O", 0.7101, 0.5048, 0.9246], ["O", 0.651, 0.9564, 0.6621], ["O", 0.3264, 0.0101, 0.7087], ["O", 0.4587, 0.1858, 0.9034], ["O", 0.1816, 0.3627, 0.6172], ["B", 0.7338, 0.16, 0.8145], ["O", 0.97, 0.5079, 0.7687], ["O", 0.1944, 0.4243, 0.856], ["O", 0.4881, 0.2218, 0.7354], ["O", 0.8319, 0.1356, 0.8001], ["O", 0.3659, 0.3976, 0.8844], ["B", 0.8774, 0.0205, 0.8535], ["O", 0.1791, 0.5934, 0.8863], ["O", 0.9921, 0.0002, 0.6185], ["O", 0.6626, 0.917, 0.9196], ["O", 0.9669, 0.3924, 0.8697], ["O", 0.1114, 0.8252, 0.8865], ["B", 0.5552, 0.138, 0.9045], ["O", 0.656, 0.6935, 0.9236], ["B", 0.178, 0.8431, 0.8606], ["B", 0.1135, 0.4669, 0.8715], ["B", 0.444, 0.4704, 0.7427], ["O", 0.7995, 0.6451, 0.6185], ["O", 0.5834, 0.9548, 0.755], ["B", 0.6096, 0.8491, 0.6421], ["O", 0.4616, 0.4977, 0.967], ["O", 0.695, 0.3357, 0.6165], ["B", 0.6407, 0.9172, 0.6903], ["O", 0.3346, 0.6306, 0.9666], ["B", 0.7018, 0.9947, 0.7377], ["O", 0.9385, 0.1645, 0.8597], ["B", 0.9035, 0.6484, 0.7042], ["B", 0.7719, 0.4143, 0.6861], ["B", 0.9588, 0.5125, 0.7397], ["B", 0.3195, 0.4177, 0.8585], ["Ti", 0.8421, 0.325, 0.6365], ["O", 0.3441, 0.0026, 0.7595], ["O", 0.2307, 0.5389, 0.7996], ["B", 0.0271, 0.2538, 0.6742], ["O", 0.9606, 0.9629, 0.8451], ["B", 0.2461, 0.6723, 0.7995], ["O", 0.5317, 0.0282, 0.9652], ["B", 0.973, 0.026, 0.6461], ["B", 0.3818, 0.0763, 0.7344], ["B", 0.6666, 0.8143, 0.9359], ["Ti", 0.0596, 0.6929, 0.6453], ["B", 0.7296, 0.4969, 0.9527], ["O", 0.8719, 0.7562, 0.7013], ["O", 0.833, 0.1764, 0.6167], ["O", 0.3164, 0.4824, 0.6721], ["O", 0.6926, 0.0273, 0.7099], ["Ti", 0.4704, 0.9695, 0.7805], ["O", 0.1484, 0.7997, 0.9654], ["O", 0.1514, 0.9138, 0.8395], ["O", 0.5348, 0.5096, 0.616], ["O", 0.6488, 0.572, 0.6605], ["Ti", 0.9579, 0.1269, 0.7759], ["O", 0.9645, 0.4156, 0.7219], ["B", 0.0009, 0.737, 0.9039], ["O", 0.3601, 0.0181, 0.6586], ["O", 0.5537, 0.0481, 0.8834], ["Ti", 0.5991, 0.9074, 0.8832], ["O", 0.675, 0.8315, 0.9648], ["O", 0.2025, 0.3706, 0.9667], ["O", 0.6571, 0.1763, 0.9256], ["O", 0.7935, 0.1641, 0.9645], ["O", 0.0184, 0.3629, 0.6602], ["O", 0.0453, 0.1578, 0.6583], ["O", 0.3765, 0.7949, 0.7981], ["O", 0.1769, 0.1374, 0.9237], ["Ti", 0.2179, 0.5101, 0.6441], ["O", 0.5857, 0.7781, 0.7], ["B", 0.0052, 0.6247, 0.7855], ["O", 0.4721, 0.2343, 0.6852], ["B", 0.3817, 0.0865, 0.6836], ["O", 0.595, 0.107, 0.8056], ["O", 0.7327, 0.9285, 0.8569], ["O", 0.1971, 0.1231, 0.8642], ["O", 0.0353, 0.2849, 0.7523], ["O", 0.6869, 0.3993, 0.7093], ["B", 0.9506, 0.8221, 0.7846], ["B", 0.6613, 0.121, 0.9511], ["B", 0.0082, 0.3142, 0.7256], ["O", 0.6758, 0.8736, 0.6162], ["O", 0.0258, 0.244, 0.7032], ["O", 0.0217, 0.6618, 0.925], ["O", 0.124, 0.6881, 0.8016], ["O", 0.9889, 0.5071, 0.6179], ["O", 0.9158, 0.6883, 0.7863], ["O", 0.4848, 0.4995, 0.7176], ["B", 0.7454, 0.6432, 0.916], ["O", 0.8819, 0.9129, 0.6642], ["O", 0.869, 0.7286, 0.9009], ["Ti", 0.5119, 0.6069, 0.679], ["O", 0.6756, 0.3678, 0.9669], ["B", 0.547, 0.2878, 0.7099], ["B", 0.933, 0.8343, 0.6768], ["B", 0.333, 0.4998, 0.9639], ["O", 0.3073, 0.6485, 0.6153], ["O", 0.4757, 0.0096, 0.6168], ["O", 0.8249, 0.0097, 0.749]]}, "structure_after_r2scan": {"lattice_angstrom": [[9.228, 5.328, 0.0], [-9.228, 5.328, 0.0], [0.0, 0.0, 47.069]], "sites_fractional": [["Si", 0.9997, 0.5025, 0.5814], ["Si", 0.1653, 0.8294, 0.581], ["Si", 0.9989, 0.9993, 0.5837], ["Si", 0.1707, 0.3374, 0.5828], ["Si", 0.3309, 0.6628, 0.5815], ["Si", 0.3351, 0.1623, 0.5827], ["Si", 0.505, 0.5004, 0.5815], ["Si", 0.6656, 0.8384, 0.5819], ["Si", 0.4954, 0.0002, 0.5816], ["Si", 0.6706, 0.332, 0.5819], ["Si", 0.8274, 0.6639, 0.5824], ["Si", 0.8336, 0.1662, 0.5813], ["C", 0.1655, 0.6645, 0.5678], ["C", 0.3298, 0.997, 0.5677], ["C", 0.1677, 0.1663, 0.5708], ["C", 0.3375, 0.4995, 0.5684], ["C", 0.4973, 0.8336, 0.5692], ["C", 0.5013, 0.3307, 0.5694], ["C", 0.6668, 0.6709, 0.5686], ["C", 0.8354, 0.001, 0.5689], ["C", 0.6657, 0.164, 0.5685], ["C", 0.8331, 0.5014, 0.5684], ["C", 0.9971, 0.8317, 0.57], ["C", 0.0011, 0.335, 0.5691], ["Si", 0.1662, 0.6659, 0.5283], ["Si", 0.3326, 0.9993, 0.5284], ["Si", 0.1669, 0.1665, 0.5296], ["Si", 0.3343, 0.4998, 0.5287], ["Si", 0.4993, 0.8333, 0.5289], ["Si", 0.5, 0.3324, 0.529], ["Si", 0.6668, 0.6678, 0.5287], ["Si", 0.834, 0.0003, 0.5288], ["Si", 0.6663, 0.166, 0.5287], ["Si", 0.8334, 0.5004, 0.5286], ["Si", 0.9989, 0.8329, 0.5292], ["Si", 0.0004, 0.3339, 0.5289], ["C", 0.1667, 0.5, 0.5155], ["C", 0.3333, 0.8333, 0.5155], ["C", 0.1667, 1.0, 0.5155], ["C", 0.3333, 0.3333, 0.5155], ["C", 0.5, 0.6667, 0.5155], ["C", 0.5, 0.1667, 0.5155], ["C", 0.6667, 0.5, 0.5155], ["C", 0.8333, 0.8333, 0.5155], ["C", 0.6667, 1.0, 0.5155], ["C", 0.8333, 0.3333, 0.5155], ["C", 0.0, 0.6667, 0.5155], ["C", 0.0, 0.1667, 0.5155], ["Si", 0.1667, 0.5, 0.4752], ["Si", 0.3333, 0.8333, 0.4752], ["Si", 0.1667, 1.0, 0.4752], ["Si", 0.3333, 0.3333, 0.4752], ["Si", 0.5, 0.6667, 0.4752], ["Si", 0.5, 0.1667, 0.4752], ["Si", 0.6667, 0.5, 0.4752], ["Si", 0.8333, 0.8333, 0.4752], ["Si", 0.6667, 1.0, 0.4752], ["Si", 0.8333, 0.3333, 0.4752], ["Si", 0.0, 0.6667, 0.4752], ["Si", 0.0, 0.1667, 0.4752], ["C", 0.1667, 0.6667, 0.4618], ["C", 0.3333, 0.0, 0.4618], ["C", 0.1667, 0.1667, 0.4618], ["C", 0.3333, 0.5, 0.4618], ["C", 0.5, 0.8333, 0.4618], ["C", 0.5, 0.3333, 0.4618], ["C", 0.6667, 0.6667, 0.4618], ["C", 0.8333, 0.0, 0.4618], ["C", 0.6667, 0.1667, 0.4618], ["C", 0.8333, 0.5, 0.4618], ["C", 0.0, 0.8333, 0.4618], ["C", 0.0, 0.3333, 0.4618], ["Si", 0.1667, 0.6667, 0.4217], ["Si", 0.3333, 0.0, 0.4217], ["Si", 0.1667, 0.1667, 0.4217], ["Si", 0.3333, 0.5, 0.4217], ["Si", 0.5, 0.8333, 0.4217], ["Si", 0.5, 0.3333, 0.4217], ["Si", 0.6667, 0.6667, 0.4217], ["Si", 0.8333, 0.0, 0.4217], ["Si", 0.6667, 0.1667, 0.4217], ["Si", 0.8333, 0.5, 0.4217], ["Si", 0.0, 0.8333, 0.4217], ["Si", 0.0, 0.3333, 0.4217], ["C", 1.0, 0.5, 0.4085], ["C", 0.1667, 0.8333, 0.4085], ["C", 0.0, 0.0, 0.4085], ["C", 0.1667, 0.3333, 0.4085], ["C", 0.3333, 0.6667, 0.4085], ["C", 0.3333, 0.1667, 0.4085], ["C", 0.5, 0.5, 0.4085], ["C", 0.6667, 0.8333, 0.4085], ["C", 0.5, 1.0, 0.4085], ["C", 0.6667, 0.3333, 0.4085], ["C", 0.8333, 0.6667, 0.4085], ["C", 0.8333, 0.1667, 0.4085], ["Si", 1.0, 0.5, 0.3682], ["Si", 0.1667, 0.8333, 0.3682], ["Si", 0.0, 0.0, 0.3682], ["Si", 0.1667, 0.3333, 0.3682], ["Si", 0.3333, 0.6667, 0.3682], ["Si", 0.3333, 0.1667, 0.3682], ["Si", 0.5, 0.5, 0.3682], ["Si", 0.6667, 0.8333, 0.3682], ["Si", 0.5, 1.0, 0.3682], ["Si", 0.6667, 0.3333, 0.3682], ["Si", 0.8333, 0.6667, 0.3682], ["Si", 0.8333, 0.1667, 0.3682], ["C", 0.1667, 0.6667, 0.3548], ["C", 0.3333, 0.0, 0.3548], ["C", 0.1667, 0.1667, 0.3548], ["C", 0.3333, 0.5, 0.3548], ["C", 0.5, 0.8333, 0.3548], ["C", 0.5, 0.3333, 0.3548], ["C", 0.6667, 0.6667, 0.3548], ["C", 0.8333, 0.0, 0.3548], ["C", 0.6667, 0.1667, 0.3548], ["C", 0.8333, 0.5, 0.3548], ["C", 0.0, 0.8333, 0.3548], ["C", 0.0, 0.3333, 0.3548], ["H", 0.1667, 0.6667, 0.3321], ["H", 0.3333, 0.0, 0.3321], ["H", 0.1667, 0.1667, 0.3321], ["H", 0.3333, 0.5, 0.3321], ["H", 0.5, 0.8333, 0.3321], ["H", 0.5, 0.3333, 0.3321], ["H", 0.6667, 0.6667, 0.3321], ["H", 0.8333, 0.0, 0.3321], ["H", 0.6667, 0.1667, 0.3321], ["H", 0.8333, 0.5, 0.3321], ["H", 0.0, 0.8333, 0.3321], ["H", 0.0, 0.3333, 0.3321], ["Si", 0.0029, 0.5045, 0.0007], ["Si", 0.165, 0.8277, 0.0002], ["Si", 0.0048, 0.0038, 0.9996], ["Si", 0.1684, 0.3358, 0.001], ["Si", 0.3342, 0.6644, 0.001], ["Si", 0.3282, 0.1639, 0.0001], ["Si", 0.4956, 0.499, 0.0012], ["Si", 0.6692, 0.8314, 0.999], ["Si", 0.5043, 0.0042, 0.9994], ["Si", 0.6687, 0.3388, 0.001], ["Si", 0.8296, 0.6612, 0.0012], ["Si", 0.8263, 0.1656, 0.9987], ["C", 0.1698, 0.6667, 0.0144], ["C", 0.3328, 0.9979, 0.012], ["C", 0.1664, 0.1687, 0.0143], ["C", 0.3325, 0.5, 0.0158], ["C", 0.5023, 0.8347, 0.0119], ["C", 0.4974, 0.3317, 0.0127], ["C", 0.665, 0.6649, 0.0135], ["C", 0.8345, 0.0012, 0.0117], ["C", 0.6659, 0.1702, 0.0139], ["C", 0.8357, 0.5003, 0.0149], ["C", 0.9985, 0.8324, 0.0124], ["C", 0.9974, 0.3322, 0.0115], ["Si", 0.1675, 0.6666, 0.0539], ["Si", 0.3334, 0.9994, 0.053], ["Si", 0.1666, 0.1673, 0.0538], ["Si", 0.3331, 0.4999, 0.0546], ["Si", 0.5004, 0.8335, 0.053], ["Si", 0.499, 0.3327, 0.0534], ["Si", 0.666, 0.6663, 0.0536], ["Si", 0.8337, 0.0003, 0.0528], ["Si", 0.6666, 0.1675, 0.0536], ["Si", 0.8339, 0.4998, 0.0541], ["Si", 0.9995, 0.8331, 0.0531], ["Si", 0.9991, 0.3328, 0.0529], ["C", 0.1667, 0.5, 0.0668], ["C", 0.3333, 0.8333, 0.0668], ["C", 0.1667, 1.0, 0.0668], ["C", 0.3333, 0.3333, 0.0668], ["C", 0.5, 0.6667, 0.0668], ["C", 0.5, 0.1667, 0.0668], ["C", 0.6667, 0.5, 0.0668], ["C", 0.8333, 0.8333, 0.0668], ["C", 0.6667, 1.0, 0.0668], ["C", 0.8333, 0.3333, 0.0668], ["C", 0.0, 0.6667, 0.0668], ["C", 0.0, 0.1667, 0.0668], ["Si", 0.1667, 0.5, 0.107], ["Si", 0.3333, 0.8333, 0.107], ["Si", 0.1667, 1.0, 0.107], ["Si", 0.3333, 0.3333, 0.107], ["Si", 0.5, 0.6667, 0.107], ["Si", 0.5, 0.1667, 0.107], ["Si", 0.6667, 0.5, 0.107], ["Si", 0.8333, 0.8333, 0.107], ["Si", 0.6667, 1.0, 0.107], ["Si", 0.8333, 0.3333, 0.107], ["Si", 0.0, 0.6667, 0.107], ["Si", 0.0, 0.1667, 0.107], ["C", 0.1667, 0.6667, 0.1204], ["C", 0.3333, 0.0, 0.1204], ["C", 0.1667, 0.1667, 0.1204], ["C", 0.3333, 0.5, 0.1204], ["C", 0.5, 0.8333, 0.1204], ["C", 0.5, 0.3333, 0.1204], ["C", 0.6667, 0.6667, 0.1204], ["C", 0.8333, 0.0, 0.1204], ["C", 0.6667, 0.1667, 0.1204], ["C", 0.8333, 0.5, 0.1204], ["C", 0.0, 0.8333, 0.1204], ["C", 0.0, 0.3333, 0.1204], ["Si", 0.1667, 0.6667, 0.1605], ["Si", 0.3333, 0.0, 0.1605], ["Si", 0.1667, 0.1667, 0.1605], ["Si", 0.3333, 0.5, 0.1605], ["Si", 0.5, 0.8333, 0.1605], ["Si", 0.5, 0.3333, 0.1605], ["Si", 0.6667, 0.6667, 0.1605], ["Si", 0.8333, 0.0, 0.1605], ["Si", 0.6667, 0.1667, 0.1605], ["Si", 0.8333, 0.5, 0.1605], ["Si", 0.0, 0.8333, 0.1605], ["Si", 0.0, 0.3333, 0.1605], ["C", 1.0, 0.5, 0.1737], ["C", 0.1667, 0.8333, 0.1737], ["C", 0.0, 0.0, 0.1737], ["C", 0.1667, 0.3333, 0.1737], ["C", 0.3333, 0.6667, 0.1737], ["C", 0.3333, 0.1667, 0.1737], ["C", 0.5, 0.5, 0.1737], ["C", 0.6667, 0.8333, 0.1737], ["C", 0.5, 1.0, 0.1737], ["C", 0.6667, 0.3333, 0.1737], ["C", 0.8333, 0.6667, 0.1737], ["C", 0.8333, 0.1667, 0.1737], ["Si", 1.0, 0.5, 0.214], ["Si", 0.1667, 0.8333, 0.214], ["Si", 0.0, 0.0, 0.214], ["Si", 0.1667, 0.3333, 0.214], ["Si", 0.3333, 0.6667, 0.214], ["Si", 0.3333, 0.1667, 0.214], ["Si", 0.5, 0.5, 0.214], ["Si", 0.6667, 0.8333, 0.214], ["Si", 0.5, 1.0, 0.214], ["Si", 0.6667, 0.3333, 0.214], ["Si", 0.8333, 0.6667, 0.214], ["Si", 0.8333, 0.1667, 0.214], ["C", 0.1667, 0.6667, 0.2274], ["C", 0.3333, 0.0, 0.2274], ["C", 0.1667, 0.1667, 0.2274], ["C", 0.3333, 0.5, 0.2274], ["C", 0.5, 0.8333, 0.2274], ["C", 0.5, 0.3333, 0.2274], ["C", 0.6667, 0.6667, 0.2274], ["C", 0.8333, 0.0, 0.2274], ["C", 0.6667, 0.1667, 0.2274], ["C", 0.8333, 0.5, 0.2274], ["C", 0.0, 0.8333, 0.2274], ["C", 0.0, 0.3333, 0.2274], ["H", 0.1667, 0.6667, 0.2501], ["H", 0.3333, 0.0, 0.2501], ["H", 0.1667, 0.1667, 0.2501], ["H", 0.3333, 0.5, 0.2501], ["H", 0.5, 0.8333, 0.2501], ["H", 0.5, 0.3333, 0.2501], ["H", 0.6667, 0.6667, 0.2501], ["H", 0.8333, 0.0, 0.2501], ["H", 0.6667, 0.1667, 0.2501], ["H", 0.8333, 0.5, 0.2501], ["H", 0.0, 0.8333, 0.2501], ["H", 0.0, 0.3333, 0.2501], ["O", 0.158, 0.2071, 0.7963], ["O", 0.7535, 0.292, 0.6703], ["O", 0.7824, 0.2132, 0.8383], ["O", 0.4317, 0.716, 0.8784], ["O", 0.1624, 0.8147, 0.6154], ["B", 0.8936, 0.2392, 0.8561], ["Ti", 0.2978, 0.3848, 0.7999], ["O", 0.3465, 0.1402, 0.6172], ["O", 0.4315, 0.4381, 0.769], ["B", 0.3944, 0.0558, 0.6302], ["O", 0.5179, 0.7024, 0.6487], ["O", 0.0362, 0.0244, 0.9651], ["O", 0.8905, 0.5451, 0.6818], ["B", 0.2965, 0.6899, 0.8728], ["O", 0.0523, 0.8223, 0.6666], ["O", 0.1853, 0.6491, 0.6616], ["B", 0.6637, 0.5667, 0.6312], ["O", 0.2993, 0.1495, 0.9657], ["O", 0.9921, 0.9323, 0.7838], ["O", 0.3914, 0.4109, 0.8339], ["O", 0.8112, 0.6293, 0.9667], ["O", 0.2764, 0.7757, 0.8534], ["Ti", 0.3035, 0.1908, 0.8943], ["B", 0.1693, 0.0992, 0.9515], ["O", 0.015, 0.534, 0.9663], ["B", 0.1014, 0.9836, 0.8485], ["O", 0.9556, 0.6172, 0.7304], ["B", 0.0714, 0.6653, 0.9525], ["O", 0.727, 0.5074, 0.924], ["O", 0.6509, 0.9463, 0.6623], ["O", 0.3383, 0.9878, 0.7081], ["O", 0.4565, 0.1684, 0.9027], ["O", 0.1833, 0.3595, 0.6168], ["B", 0.7452, 0.1361, 0.8133], ["O", 0.9721, 0.4916, 0.769], ["O", 0.1934, 0.4038, 0.8561], ["O", 0.5047, 0.1916, 0.736], ["O", 0.8505, 0.1214, 0.7993], ["O", 0.364, 0.377, 0.8845], ["B", 0.8769, 0.9985, 0.8546], ["O", 0.1772, 0.5759, 0.8848], ["O", 0.9883, 0.989, 0.6183], ["O", 0.6492, 0.9024, 0.9205], ["O", 0.9648, 0.3706, 0.8695], ["O", 0.1368, 0.8221, 0.8861], ["B", 0.5544, 0.1225, 0.9038], ["O", 0.6848, 0.7045, 0.922], ["B", 0.1847, 0.827, 0.8587], ["B", 0.1115, 0.4463, 0.8712], ["B", 0.4611, 0.4627, 0.7428], ["O", 0.8011, 0.6423, 0.6179], ["O", 0.6055, 0.9215, 0.7546], ["B", 0.6114, 0.8412, 0.6419], ["O", 0.4629, 0.4992, 0.9665], ["O", 0.6997, 0.3348, 0.6162], ["B", 0.6492, 0.9051, 0.6901], ["O", 0.3327, 0.6287, 0.9663], ["B", 0.7246, 0.9756, 0.737], ["O", 0.9385, 0.142, 0.8613], ["B", 0.9097, 0.6388, 0.7048], ["B", 0.7784, 0.4038, 0.687], ["B", 0.9651, 0.5005, 0.74], ["B", 0.3203, 0.4009, 0.8586], ["Ti", 0.8445, 0.3231, 0.6361], ["O", 0.362, 0.966, 0.7582], ["O", 0.2258, 0.5068, 0.7983], ["B", 0.0333, 0.2502, 0.6735], ["O", 0.9594, 0.9425, 0.8448], ["B", 0.257, 0.6463, 0.798], ["O", 0.5311, 0.0261, 0.9649], ["B", 0.9724, 0.0166, 0.6459], ["B", 0.3978, 0.0467, 0.7339], ["B", 0.6737, 0.8096, 0.9362], ["Ti", 0.069, 0.6908, 0.6447], ["B", 0.737, 0.4964, 0.9525], ["O", 0.8779, 0.7466, 0.7018], ["O", 0.8362, 0.1758, 0.6164], ["O", 0.322, 0.4733, 0.671], ["O", 0.711, 0.0142, 0.7099], ["Ti", 0.4878, 0.9341, 0.7791], ["O", 0.1513, 0.7985, 0.9657], ["O", 0.1475, 0.8915, 0.8381], ["O", 0.5372, 0.5049, 0.6156], ["O", 0.6528, 0.5585, 0.66], ["Ti", 0.9773, 0.116, 0.7748], ["O", 0.9742, 0.4062, 0.722], ["B", 0.0241, 0.7362, 0.9035], ["O", 0.3575, 0.0117, 0.6578], ["O", 0.5518, 0.0316, 0.8826], ["Ti", 0.5952, 0.8894, 0.8836], ["O", 0.6823, 0.8242, 0.9649], ["O", 0.2036, 0.3683, 0.9664], ["O", 0.6581, 0.164, 0.9245], ["O", 0.7932, 0.1594, 0.9643], ["O", 0.0239, 0.3598, 0.66], ["O", 0.0427, 0.1506, 0.657], ["O", 0.3946, 0.7581, 0.7964], ["O", 0.1727, 0.1208, 0.9231], ["Ti", 0.2237, 0.5054, 0.6435], ["O", 0.5941, 0.7657, 0.6993], ["B", 0.0165, 0.6101, 0.7857], ["O", 0.48, 0.2189, 0.6866], ["B", 0.3883, 0.0719, 0.6836], ["O", 0.6074, 0.0775, 0.8036], ["O", 0.732, 0.9082, 0.8583], ["O", 0.199, 0.1029, 0.863], ["O", 0.0493, 0.2759, 0.7519], ["O", 0.6946, 0.3844, 0.7107], ["B", 0.9635, 0.8065, 0.7872], ["B", 0.6613, 0.1156, 0.9509], ["B", 0.0208, 0.3068, 0.7253], ["O", 0.6743, 0.8708, 0.6158], ["O", 0.0408, 0.2412, 0.7025], ["O", 0.0431, 0.6618, 0.9247], ["O", 0.1451, 0.6779, 0.7987], ["O", 0.9919, 0.5063, 0.6176], ["O", 0.9271, 0.6721, 0.7893], ["O", 0.4908, 0.4842, 0.7172], ["B", 0.7694, 0.6473, 0.9155], ["O", 0.8846, 0.9046, 0.6646], ["O", 0.893, 0.7286, 0.8998], ["Ti", 0.517, 0.5943, 0.6782], ["O", 0.678, 0.366, 0.9663], ["B", 0.5579, 0.2668, 0.7111], ["B", 0.9359, 0.8257, 0.6773], ["B", 0.3329, 0.4987, 0.9638], ["O", 0.3141, 0.6461, 0.6153], ["O", 0.4786, 0.0101, 0.6163], ["O", 0.8522, 0.9977, 0.7473]]}, "definitions": "The barrier for holes is the channel's valence edge less the insulator's, and that for electrons is the insulator's conduction edge less the channel's. By our own rule, the glass's valence edge passes over one filled level for every 20 anions, which in oxides usually puts it 0.2 to 0.7 eV under the highest, and with nitrogen can put it further. Its conduction edge passes over up to as many empty levels that are spread over fewer than ten atoms.", "run_times": ["r²SCAN and HSE06 on the channel's crystal (8 atoms): 8 s on 16 vCPUs (Intel Xeon).", "melt, quench and vibrations of the glass with PET-MAD, 6 runs (130 atoms): 1,421 to 1,975 s each on 4 vCPUs (Intel Xeon).", "r²SCAN relaxation of the glass in the DFT code, 6 runs (130 atoms): 247 to 1,695 s each on 16 vCPUs (AMD EPYC, Intel Xeon).", "levels of the glass in the DFT code, once with HSE06 and twice with dielectric-dependent PBE0, 6 runs (130 atoms): 277 to 676 s each on 16 vCPUs (AMD EPYC).", "melt and quench of the insulator on the channel with PET-MAD, 10 runs (297 atoms): 722 to 1,827 s each on 16 vCPUs (AMD EPYC, Intel Xeon).", "r²SCAN relaxation of the stack in the DFT code, 10 runs (393 atoms): 188 to 822 s each on 16 vCPUs (AMD EPYC, Intel Xeon)."]}